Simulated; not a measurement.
{"formula": "Cd5Se4S", "space_group": "P3m1", "property": "point defect", "of": {"defect": "Se vacancy", "site": ["Se", "1b", "1/3", "2/3", 0.8225]}, "method": {"name": "DD-RSH-CAM supercell at one k-point, with the atoms held where r²SCAN+rVV10 left them after a search in PBEsol, and corrected for its size", "program": "VASP 6.6.1, with our DFT code for the band gap and the permittivities, and pydefect 0.10.1 for the correction", "known_error": "Seven anion vacancies' levels were 0.2 eV from measured ones on average."}, "notes": ["The exact exchange is cut off at 8.1 Å, the radius of a sphere of the supercell's volume, but the nearest images lie only 8.6 Å apart. A bond's or an ion's electrons spread over an Å or two, so they partly exchange with their own copies, which lowers the valence band, and can put a level in DD-RSH-CAM too high in the gap by perhaps 0.2 eV."], "caution": "Some of these results are doubtful; see the notes after them.", "values": {}, "structure": {"cell": {"a": 4.281, "c": 34.916}, "sites": [["Cd", "1a", 0, 0, 0], ["Cd", "1a", 0, 0, 0.1952], ["Cd", "1a", 0, 0, 0.3902], ["Cd", "1a", 0, 0, 0.5934], ["Cd", "1a", 0, 0, 0.7966], ["Cd", "1b", "1/3", "2/3", 0.0934], ["Cd", "1b", "1/3", "2/3", 0.2885], ["Cd", "1b", "1/3", "2/3", 0.4918], ["Cd", "1b", "1/3", "2/3", 0.695], ["Cd", "1b", "1/3", "2/3", 0.8983], ["Se", "1a", 0, 0, 0.1193], ["Se", "1a", 0, 0, 0.3145], ["Se", "1a", 0, 0, 0.5177], ["Se", "1a", 0, 0, 0.7209], ["Se", "1a", 0, 0, 0.9241], ["Se", "1b", "1/3", "2/3", 0.4161], ["Se", "1b", "1/3", "2/3", 0.6193], ["Se", "1b", "1/3", "2/3", 0.8225], ["S", "1b", "1/3", "2/3", 0.0207], ["S", "1b", "1/3", "2/3", 0.2159]], "relaxed_in": "r²SCAN+rVV10", "starting_structure": "a calculated one from the Alexandria database"}, "ground_state": {"method": "r²SCAN+rVV10", "program": "our DFT code", "energy_above_hull_meV_per_atom": 5, "magnetic_order": "none"}, "notes_on_the_results": {"notes": ["Charges from +2 to 0 were calculated, in a supercell of 80 atoms whose images lie 8.6 Å apart. There, at one mean-value k-point, away from Γ, VASP relaxed nine defect structures with PBEsol, and then, with r²SCAN+rVV10, the best at each charge that the defect held. A relaxation stops, often at its first step in the second functional, once it is predicted to gain under 4 meV more in the first or 8 meV in the second, and that gain is counted. One that runs out of steps may have up to 50 meV left. The size correction (after Kumagai and Oba) uses a static permittivity taken as 9.3 to 9.8 by axis. In our DFT code's perturbation theory with r²SCAN a polar vibration is too near zero in frequency to fix the permittivity, and that vibration is taken as real and very soft. Of three sites it is on the one that is lowest at a charge of +2, by 0.02 and 0.14 eV in PBEsol. Its other charges were started only there, and on another site its levels may differ. Of the eight sites that Se has, only three were calculated.", "VASP then ran DD-RSH-CAM on three of the defect's structures and on the perfect cell, with the atoms held. Those are the states that were stable in r²SCAN or might become so, and the hybrid hasn't tested any other charge. The valence-band top is the perfect cell's highest level, moved by r²SCAN's step from its k-point to the true top, and the gap of 2.1 eV is DD-RSH-CAM's by our DFT code. DD-RSH-CAM's share of exact exchange falls from 100% at short range to 16% at long range, which is the inverse of the crystal's electronic permittivity, and is half way between at 0.4 Å.", "Its levels in DD-RSH-CAM aren't settled, since the exact exchange reaches too far for a supercell of this shape.", "Counting from the valence-band top, the study from r²SCAN+rVV10's energies, in HSE06's gap of 1.6 eV, has (+2/0) at 0.73 eV. That puts (+2/0) 0.84 eV below HSE06's conduction-band bottom.", "These further numbers aren't settled. By DD-RSH-CAM's own states, at +2, +1 and 0, (+2/0) lies 0.61 eV below the conduction-band bottom.", "The remaining notes are on the crystal's structure and ground state.", "At its size, the gap in r²SCAN+rVV10 is typically 20 to 40% too narrow, by our tests, and can be under half the real one."]}, "run_times": {"this_property": ["Our DFT code, r²SCAN DFPT permittivity and Born charges with their ground state (20 atoms, 64 k-points, 200-point k-mesh for the density and further k-points of its own for the field's response): 5.2 min on 16 vCPUs (Intel Xeon).", "Our DFT code, RPA@r²SCAN dielectric matrix at one q-point with its ground state (20 atoms, 4 k-points, 2,312 empty bands, 100 eV screening cutoff): 3.1 min on 16 vCPUs (Intel Xeon).", "Our DFT code, DD-RSH-CAM single point (20 atoms, 49 k-points): 4.9 min on 16 vCPUs (Intel Xeon).", "Our DFT code, r²SCAN single point (20 atoms, 27 k-points): 28 s on 4 vCPUs (AMD EPYC).", "Our DFT code, r²SCAN single point (20 atoms, 144 k-points): 23 s on 16 vCPUs (AMD EPYC).", "Our DFT code, r²SCAN single point with band energies (20 atoms, 27 k-points, bands at 26 k-points): 19 s on 16 vCPUs (AMD EPYC).", "Our DFT code, r²SCAN single point with band energies (20 atoms, 27 k-points, bands at 6 k-points): 28 s on 4 vCPUs (AMD EPYC).", "Our DFT code, HSE06 single point (20 atoms, 49 k-points): 3.8 min on 16 vCPUs (AMD EPYC).", "Our DFT code, r²SCAN single point with band energies (20 atoms, 49 k-points, bands at 4 k-points): 1.7 min on 4 vCPUs (AMD EPYC 7R43).", "Our DFT code, r²SCAN DFPT Γ-point phonons, permittivity and Born charges with their ground state (20 atoms, 64 k-points, 200-point k-mesh for the density and further k-points of its own for the field's response): 6.2 min on 16 vCPUs (Intel Xeon 6975P-C).", "pydefect, finite-size charge corrections, 17 runs: 2 to 6 s each on 4 vCPUs, summing to 49 s.", "Its runs, timed or not, include those on the perfect crystal, and the semilocal search for the defect's structures."]}}